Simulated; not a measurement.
{"formula": "In2Se3", "space_group": "I4_1md", "property": "Bader charges", "method": {"name": "r²SCAN+rVV10, with Bader's analysis of the density", "program": "our DFT code", "known_error": "In our tests on over 100 crystals, our DFT code's and VASP's mean charges of an element differed by 0.01 e in the median, and by about 0.3 e at most, in perchlorates, where our DFT code's match a calculation with all the electrons."}, "notes": ["A Bader charge is not an oxidation state: in a salt it's usually smaller, and in an alloy it also counts how the atoms share the space.", "Our own script averages the atoms' charges, and gives any maximum of the density on a bond between two like atoms of a non-metal or metalloid to those atoms.", "The remaining notes are on the crystal's structure and ground state.", "The gap in r²SCAN+rVV10 is typically 20 to 30% too narrow, by our tests."], "caution": "The crystal's structure or ground state is in some doubt; see the notes after the results.", "structure": {"cell": {"a": 7.512, "c": 11.767}, "sites": [["In", "8b", 0, 0.2358, 0], ["Se", "4a", 0, 0, 0.616], ["Se", "8b", 0, 0.2417, 0.2204]], "relaxed_in": "r²SCAN+rVV10", "starting_structure": "a calculated one from the Alexandria database"}, "values": {"mean_charges_e": {"In": 1.11, "Se": -0.74}, "mean_basin_volumes_Å3": {"In": 21.0, "Se": 39.8}}, "ground_state": {"method": "r²SCAN+rVV10", "program": "our DFT code", "energy_above_hull_meV_per_atom": 46, "magnetic_order": "none"}, "notes_on_the_results": {"notes": ["The basins leave out 3% of the cell, where the density is under 0.001 electrons per bohr³.", "The remaining notes are on the crystal's structure and ground state.", "The crystal lies 46 meV per atom above another structure of this formula, one built by analogy with a form of In₂S₃, in space group I4_1/amd.", "Another structure of this formula, a measured one (COD 2106380) in space group P6_1, lies 42 meV per atom below the crystal."]}, "run_times": {"this_property": ["Our DFT code, r²SCAN+rVV10 single point with Bader charges (10 atoms, 5×5×5 k-mesh): 43 s on 4 vCPUs (AMD EPYC)."]}}